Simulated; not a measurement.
{"formula": "CaMg30HfO32", "space_group": "P4/mmm", "property": "Bader charges", "method": {"name": "r²SCAN, with Bader's analysis of the density", "program": "our DFT code", "known_error": "In our tests on over 100 crystals, our DFT code's and VASP's mean charges of an element differed by 0.01 e in the median, and by about 0.3 e at most, in perchlorates, where our DFT code's match a calculation with all the electrons."}, "notes": ["Sites are numbered by element in the order of the structure's list, and are given only where an element's atoms differ by 0.05 e or more.", "A Bader charge is not an oxidation state: in a salt it's usually smaller, and in an alloy it also counts how the atoms share the space.", "Our own script averages the atoms' charges, and gives any maximum of the density on a bond between two like atoms of a non-metal or metalloid to those atoms.", "Electrons between the atoms, as in an electride, count as an atom's unless the density has a maximum there.", "The values leave out spin–orbit coupling.", "The remaining notes are on the crystal's structure and ground state.", "Without a U, r²SCAN can turn an insulating oxide or halide with moments into a metal.", "r²SCAN can give a metal moments that are too large, or that the real one lacks, and can choose the wrong order."], "caution": "The crystal's structure or ground state is in some doubt; see the notes after the results.", "structure": {"cell": {"a": 8.518, "c": 8.517}, "sites": [["Ca", "1a", 0, 0, 0], ["Mg", "1c", 0.5, 0.5, 0], ["Mg", "1d", 0.5, 0.5, 0.5], ["Mg", "2e", 0, 0.5, 0.5], ["Mg", "2f", 0, 0.5, 0], ["Mg", "4j", 0.2538, 0.2538, 0], ["Mg", "4k", 0.2526, 0.2526, 0.5], ["Mg", "8s", 0.258, 0, 0.2491], ["Mg", "8t", 0.2513, 0.5, 0.2503], ["Hf", "1b", 0, 0, 0.5], ["O", "2g", 0, 0, 0.2549], ["O", "2h", 0.5, 0.5, 0.2501], ["O", "4i", 0, 0.5, 0.2506], ["O", "4l", 0.2634, 0, 0], ["O", "4m", 0.2627, 0, 0.5], ["O", "4n", 0.2524, 0.5, 0], ["O", "4o", 0.252, 0.5, 0.5], ["O", "8r", 0.2497, 0.2497, 0.2498]], "relaxed_in": "r²SCAN", "starting_structure": "a calculated one from the Materials Project"}, "values": {"mean_charges_e": {"Ca": 1.46, "Mg": 1.74, "Hf": 1.79, "O": -1.73}, "charges_of_unlike_sites_e": {"O1": -1.64, "O2": -1.75, "O3": -1.75, "O4": -1.71, "O5": -1.71, "O6": -1.75, "O7": -1.75, "O8": -1.75}, "mean_basin_volumes_Å3": {"Ca": 9.8, "Mg": 4.6, "Hf": 12.5, "O": 14.3}}, "ground_state": {"method": "r²SCAN", "program": "our DFT code", "energy_above_hull_meV_per_atom": 91, "magnetic_order": "antiferromagnetic", "kind_of_order_is_decided_in_this_method": false}, "notes_on_the_results": {"notes": ["The remaining notes are on the crystal's structure and ground state.", "The magnetic order is undecided, since the lowest states are too close to rank with confidence.", "In its magnetic order, a distortion shifts atoms by up to 0.02 Å, which is averaged out in the structure that is given.", "The ground state's Fermi level lies about 0.7 eV above a gap of about 5.3 eV, with 4 electrons between them for every 128 atoms."]}, "run_times": {"this_property": ["Our DFT code, r²SCAN single point with Bader charges (128 atoms, 180 k-points, spin-polarised): 19 min on 32 vCPUs (Intel Xeon)."]}}